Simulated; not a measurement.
{"subject": "a clean grain boundary", "material": "Re (hcp)", "boundary": "(10-15)[1-210] symmetric tilt boundary", "method": "Plane-wave PAW DFT in our DFT code, at 0 K, without vibrations or spin–orbit coupling. The cell is a periodic bicrystal of 58 atoms, with two equivalent boundaries about 12 Å apart. r²SCAN relaxed its atoms (to 0.01 eV/Å, from a shaken start in place of the program's test for saddles) and its third vector, with the other two held at r²SCAN's bulk lattice. The boundary's energy is the bicrystal's excess over the perfect crystal, on the same k-points in the plane. The work of separation is the energy to part one boundary into two faces in the same repeat, so it has no plastic work and no larger reconstruction. The faces are as the cut leaves them, and may keep part of the boundary. r²SCAN relaxed the faces on a coarser mesh, and their energy is on the bicrystal's. The values in PBEsol and RPBE are single points on r²SCAN's structures, scaled evenly to each method's own bulk volume. The bicrystal's mesh has 102 k-points, a Gaussian smearing of 0.15 eV is extrapolated to none, and the smooth cutoff's middle is 450 eV in r²SCAN, 450 eV in PBEsol and 450 eV in RPBE. The search for lower electronic states was on for these energies.", "search": "Potentials only proposed the structures. 520 trials, many with annealing, varied the grains' slide and the boundary's number of atoms, in repeats of up to 2 coincidence cells. Most ran on the learned potential NEP89, and the learned potential PET-MAD ranked the best. The first two searches, which were independent, ended on the same energy. r²SCAN relaxed 4 candidates, and this is the lowest that ended soundly, or the simplest within 0.003 J/m² plus 0.7% of it. The cut is the weakest that the potential found among 53 flat and wavy ones, with the two weakest compared in r²SCAN.", "lab_check": "This sort missed its lab check, of clean boundaries in metals. The median of three of our higher-energy boundaries stood for a polycrystal. The energies were measured hot, and ours are at 0 K. Works of separation are unchecked.", "our_tests": "These are of samples from all our crystals. Of 62 boundaries searched again, about three times as long and from other seeds, 4 fell by 3 to 5% in energy and no other by over 1%. In 30, grains 1.7 times as thick changed the energy by 1.3% on average (at most 6.5%), and the excess volume by 0.03 Å (10% of its mean). Relaxing 13 again, with no symmetry and the program's own tolerances and test for saddles, left 12 within 0.5%, while one grain of the other transformed. On six, VASP's r²SCAN was within 3% of our DFT code's in the work of separation, and in the energy within 4%, or 0.003 J/m² for a twin of 0.02.", "doubts": ["Some of these results are doubtful; see the notes after them."], "geometry": {"relation": "The upper grain is the lower one turned by 180° about the boundary's normal.", "disorientation_deg": 41, "lower_grain's_directions": {"x": "[1-210]", "y": "[50-5-2]"}, "r²SCAN_lattice_constants_A": [2.758, 2.758, 4.462], "in_series": ["symmetric tilt about [1-210], at 41° (the tilt angle, which is 0° on (0001))"]}, "boundary_energy_J_m2": {"r²SCAN": 1.62, "PBEsol": 1.764, "RPBE": 1.566}, "work_of_separation_J_m2": {"r²SCAN": 5.2, "PBEsol": 5.49, "RPBE": 4.47}, "agreement": "The methods agree on the sign of the boundary's energy, and span 12% of r²SCAN's value. The methods agree on the sign of the work of separation, and span 20% of r²SCAN's value.", "r²SCAN_plain_faces": {"about": "r²SCAN relaxed the perfect crystal's slab, 14 Å thick or more and in its smallest repeat, at the flat cut on this plane that the potential found weakest. Where the grains' planes differ, it's the mean of their two slabs. The work to those faces is the work of that cleaving less the boundary's energy.", "work_of_cleaving_the_perfect_crystal_J_m2": 6.79, "work_of_separation_to_those_faces_J_m2": 5.17}, "r²SCAN_form": {"about": "A bond joins atoms within 3.32 Å. An atom is disturbed if its nearest shells, of twelve or more atoms, lie, as a root mean square, over a tenth of the shortest bond from their places in either grain. A hole's radius is the distance from its middle to the nearest nucleus. Counts are for one boundary.", "excess_volume_A3_per_A2": 0.08, "repeat_in_coincidence_cells": 1, "repeat's_area_A2": 35.2, "the_boundary's_plane_is": "no mirror or glide plane", "disturbed_atoms_per_nm2": 42.7, "net_bonds_missing_per_nm2": 5.7, "bonds_cut_in_separation_per_nm2": 48.3, "shortest_distances_A": {"bicrystal": {"Re–Re": 2.49}, "bulk": {"Re–Re": 2.74}}, "roomiest_hole's_radius_A": {"bicrystal": 2.04, "bulk": 1.94}}, "r²SCAN_sites": {"about": "The 12 most disturbed of the boundary's unlike sites, and then the bulk's.", "columns": ["element", "height_over_the_boundary_A", "in_each_repeat", "bonds", "shortest_bond_A", "mean_bond_A", "voronoi_volume_A3", "bader_charge_e"], "rows": [["Re", -0.57, 1, 11, 2.59, 2.72, 14.9, 0.03], ["Re", -1.53, 1, 11, 2.5, 2.74, 15.0, 0.0], ["Re", 1.12, 1, 11, 2.6, 2.71, 14.3, -0.04], ["Re", -0.27, 1, 12, 2.59, 2.73, 14.2, -0.02], ["Re", 0.9, 1, 12, 2.63, 2.83, 15.6, 0.03], ["Re", -2.46, 1, 11, 2.56, 2.68, 13.9, 0.0], ["Re", 1.84, 1, 11, 2.49, 2.67, 13.8, -0.03], ["Re", 1.96, 1, 13, 2.69, 2.84, 15.6, 0.03], ["Re", -0.44, 1, 13, 2.71, 2.81, 15.1, -0.01], ["Re", 0.65, 1, 12, 2.62, 2.73, 14.4, -0.02], ["Re", 3.28, 1, 11, 2.6, 2.69, 14.2, -0.04], ["Re", -3.33, 1, 11, 2.5, 2.74, 15.1, 0.01], ["Re", "bulk", null, 12, 2.74, 2.75, 14.7, 0.0]]}, "r²SCAN_other_forms": [{"repeat_in_coincidence_cells": 1, "boundary_energy_J_m2": 1.659, "excess_volume_A3_per_A2": 0.18}, {"repeat_in_coincidence_cells": 1, "boundary_energy_J_m2": 1.686, "excess_volume_A3_per_A2": 0.14}], "r²SCAN_structure": {"about": "The relaxed bicrystal, in Cartesian Å. One boundary lies at z = 12.20, and the other at about 0.", "cell": [[2.758, 0.0, 0.0], [-1.379, 12.75, 0.0], [0.0, 0.0, 24.394]], "atoms": ["Re 0.64 2.17 0.65", "Re -0.72 11.27 0.90", "Re 0.66 9.05 1.12", "Re 2.01 4.17 1.84", "Re 0.66 6.50 1.96", "Re 2.03 0.39 2.29", "Re -0.72 8.50 3.28", "Re 0.66 2.50 3.34", "Re 0.66 10.80 3.62", "Re 2.06 4.87 4.23", "Re 0.65 0.21 4.70", "Re 0.67 7.02 4.92", "Re 2.04 2.50 5.64", "Re -0.73 9.29 5.81", "Re 0.63 11.49 6.47", "Re 0.68 4.70 6.56", "Re -0.70 6.96 7.23", "Re 0.69 0.96 7.39", "Re 0.69 9.24 8.18", "Re 2.06 3.20 8.25", "Re -0.87 11.57 8.86", "Re 0.69 5.28 9.28", "Re -0.68 7.47 9.73", "Re 2.03 1.02 9.80", "Re -0.52 9.87 10.67", "Re 0.68 3.13 10.78", "Re -0.69 12.51 11.62", "Re 2.09 5.44 11.76", "Re 0.75 7.81 11.92", "Re 0.74 10.58 12.85", "Re 2.10 1.48 13.10", "Re 0.72 3.70 13.31", "Re -0.63 8.58 14.04", "Re 0.71 6.25 14.15", "Re -0.65 12.36 14.48", "Re 2.10 4.25 15.48", "Re 0.72 10.25 15.54", "Re 0.72 1.95 15.81", "Re -0.68 7.88 16.42", "Re 0.73 12.54 16.89", "Re 0.71 5.73 17.12", "Re -0.66 10.25 17.84", "Re 2.11 3.46 18.00", "Re 0.75 1.26 18.67", "Re 0.70 8.05 18.76", "Re 2.08 5.79 19.42", "Re 0.68 11.79 19.59", "Re 0.69 3.51 20.37", "Re -0.68 9.55 20.44", "Re 2.25 1.18 21.06", "Re 0.69 7.47 21.48", "Re 2.06 5.28 21.93", "Re -0.65 11.73 22.00", "Re 1.90 2.88 22.86", "Re 0.70 9.62 22.98", "Re 2.07 0.24 23.82", "Re -0.71 7.31 23.95", "Re 0.63 4.94 24.12"]}, "notes_on_the_results": {"doubts": ["The grains are distorted even in their middles (an atom's neighbours lie up to 0.18 Å from their places), so the two boundaries interact. ", "Its other forms may differ from it only in their grains' thickness."]}, "run_times": ["search for the boundary's low forms, on the learned potential NEP89 (in LAMMPS) and the learned potential PET-MAD, 2 runs: 324 to 508 s each on 16 vCPUs (AMD EPYC, Intel Xeon).", "r²SCAN relaxation of the bulk, in our DFT code (2 atoms): 26 s on 16 vCPUs (AMD EPYC).", "r²SCAN relaxation of one form of the boundary, with single points of it and of the perfect crystal, in our DFT code, 4 runs (58 to 62 atoms): 305 to 626 s each on 16 vCPUs (AMD EPYC, AMD EPYC 9755, Intel Xeon 6975P-C).", "r²SCAN single points of the bicrystal and the perfect crystal, in our DFT code, 3 runs (58 to 60 atoms): 1,471 to 1,949 s each on 16 vCPUs (AMD EPYC 9755, Intel Xeon, Intel Xeon Platinum 8375C).", "search for the weakest cut, on the learned potential PET-MAD (58 atoms): 108 s on 16 vCPUs (Intel Xeon).", "r²SCAN relaxation and single point of the cleaved cell, in our DFT code, 3 runs (34 to 58 atoms): 1,035 to 2,133 s each on 16 vCPUs (Intel Xeon).", "PBEsol relaxation of the bulk, in our DFT code (2 atoms): 17 s on 16 vCPUs (AMD EPYC).", "PBEsol single points of the bicrystal and the perfect crystal, in our DFT code (58 atoms): 517 s on 16 vCPUs (Intel Xeon).", "PBEsol single point of the cleaved cell, in our DFT code (58 atoms): 469 s on 16 vCPUs (AMD EPYC).", "RPBE relaxation of the bulk, in our DFT code (2 atoms): 18 s on 16 vCPUs (AMD EPYC).", "RPBE single points of the bicrystal and the perfect crystal, in our DFT code (58 atoms): 827 s on 16 vCPUs (Intel Xeon).", "RPBE single point of the cleaved cell, in our DFT code (58 atoms): 1,007 s on 16 vCPUs (Intel Xeon).", "search for the perfect crystal's weakest flat cut, on the learned potential PET-MAD (34 atoms): 49 s on 8 vCPUs (AMD EPYC)."]}